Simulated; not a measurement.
{"formula": "Tl2BiScTe4", "space_group": "P2/m", "property": "band gap", "method": {"name": "HSE06, without phonons or spin–orbit coupling, but for the values that name the coupling", "program": "dft", "known_error": "In our tests on 56 compounds of Tl, Pb or Bi, HSE06 without spin–orbit coupling missed the measured gap by 0.5 eV on average, and was usually too wide."}, "notes": ["The change that spin–orbit coupling makes to the gap is from HSE06 made self-consistent with it.", "In our tests on 16 gaps under 4 eV, HSE06 with the coupling was 0.2 eV narrower than measured on average, and it can be 1 eV narrower in an ionic crystal.", "Coordinates of k are in the reciprocal axes of the conventional cell."], "caution": "Some of these results are doubtful; see the notes after them.", "structure": {"cell": {"a": 7.632, "b": 4.368, "c": 8.323, "beta": 107.47}, "sites": [["Tl", "1a", 0, 0, 0], ["Tl", "1e", 0.5, 0.5, 0], ["Bi", "1f", 0, 0.5, 0.5], ["Sc", "1g", 0.5, 0, 0.5], ["Te", "2m", 0.2549, 0, 0.7171], ["Te", "2n", 0.2774, 0.5, 0.2913]], "relaxed_in": "r²SCAN+rVV10", "starting_structure": "a calculated one from the Alexandria database"}, "values": {"band_gap_eV": 0.54, "gap_type": "indirect", "valence_top_at": "zone-boundary point k = (0, 0, 0.5)", "conduction_bottom_at": "zone-boundary point k = (0.5, 0.5, −0.5)", "least_direct_gap_eV": 1.31, "least_direct_gap_at": "zone-boundary point k = (0, 0, 0.5)", "band_gap_with_spin_orbit_eV": 0.0}, "ground_state": {"method": "r²SCAN+rVV10", "program": "dft", "energy_above_hull_meV_per_atom": 9, "band_gap_eV": 0.38, "band_gap_with_spin_orbit_eV": 0.0, "magnetic_order": "none"}, "notes_on_the_results": {"notes": ["With the coupling, any gap is under 0.05 eV.", "The remaining notes are on the crystal's structure and ground state.", "Spin–orbit coupling takes the ground state's density of states at the Fermi level from 0.00 to 0.03 per eV per atom."]}, "run_times": {"this_property": ["HSE06 single point with band energies, 3 runs (8 atoms): from 10 s (16 k-points, bands at 1 k-point) to 12 s (54 k-points, bands at 5 k-points) on 16 vCPUs, summing to 32 s.", "HSE06+SOC single point with band energies (8 atoms, 45 k-points, bands at 2 k-points): 94 s on 32 vCPUs (AMD EPYC).", "Together these used 59 vCPU-minutes."]}}